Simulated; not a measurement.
{"formula": "C16H12CoN6S2", "space_group": "C2/c", "property": "band gap", "method": {"name": "HSE06, without phonons or spin–orbit coupling", "program": "dft", "known_error": "In our tests on 44 magnetic insulators of 3d metals, HSE06 missed the measured gap, mostly an edge of absorption, by 0.7 eV on average, and was usually too wide."}, "notes": ["HSE06 can open a false gap in a magnetic chalcogenide, pnictide or intermetallic compound of V, Cr, Fe, Co or Ni that is really a metal, or make a real gap far too wide: in one of our tests three times the measured one.", "Excitations within a partly filled d shell can absorb light far below this gap.", "Coordinates of k are in the reciprocal axes of the conventional cell.", "The remaining notes are on the crystal's structure and ground state.", "r²SCAN+rVV10 can choose the wrong magnetic order, or give one to a crystal that really has none."], "caution": "The crystal's structure or ground state is in some doubt; see the notes after the results.", "structure": {"cell": {"a": 21.742, "b": 7.47, "c": 11.004, "beta": 113.24}, "sites": [["Co", "4a", 0, 0, 0], ["C", "8f", 0.0662, 0.2974, 0.2216], ["C", "8f", 0.106, 0.0903, 0.8684], ["C", "8f", 0.1379, 0.1765, 0.6864], ["C", "8f", 0.1558, 0.1179, 0.8178], ["C", "8f", 0.188, 0.1931, 0.6387], ["C", "8f", 0.2232, 0.0871, 0.8998], ["C", "8f", 0.2276, 0.3877, 0.1484], ["C", "8f", 0.2456, 0.3368, 0.2795], ["N", "8f", 0.0468, 0.1869, 0.1391], ["N", "8f", 0.0656, 0.064, 0.9101], ["N", "8f", 0.071, 0.2163, 0.605], ["H", "8f", 0.0482, 0.2867, 0.655], ["H", "8f", 0.0684, 0.2902, 0.5249], ["H", "8f", 0.1743, 0.2381, 0.5376], ["H", "8f", 0.1755, 0.4086, 0.0849], ["H", "8f", 0.207, 0.319, 0.3176], ["H", "8f", 0.2359, 0.0459, 1.0012], ["S", "8f", 0.0934, 0.4491, 0.3362]], "relaxed_in": "r²SCAN+rVV10", "starting_structure": "a measured one from the Crystallography Open Database"}, "values": {"band_gap_eV": 3.33, "gap_type": "direct", "valence_top_at": "zone-boundary point k = (1, 0, 0)", "conduction_bottom_at": "zone-boundary point k = (1, 0, 0)", "least_direct_gap_eV": 3.33}, "ground_state": {"method": "r²SCAN+rVV10", "program": "dft", "energy_above_hull_meV_per_atom": 237, "band_gap_eV": 1.23, "magnetic_order": "ferromagnetic", "kind_of_order_is_decided_in_this_method": false}, "notes_on_the_results": {"notes": ["Both edges belong to the minority spin.", "The remaining notes are on the crystal's structure and ground state.", "The magnetic order is undecided, since the lowest states are too close to rank with confidence."]}, "run_times": {"this_property": ["HSE06 single point with band energies (74 atoms, 9 k-points, bands at 6 k-points, spin-polarised): 1.7 min on 32 vCPUs (AMD EPYC)."]}}